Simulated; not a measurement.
{"title": "A matched pair for the selective deposition of Ru: Ru(tmm)(CO)₃, with Et₂S as the inhibitor, on Ru(0001) and on SiOCH", "precursor": "Ru(tmm)(CO)₃ [tricarbonyl(trimethylenemethane)ruthenium]", "inhibitor": "Et₂S [diethyl sulfide]", "co-reactant": "H₂ [hydrogen]", "series": ["Selective deposition: Ru(tmm)(CO)₃ [tricarbonyl(trimethylenemethane)ruthenium], after each inhibitor, on two surfaces. The first is bare Ru(0001), and the second is methylated amorphous SiO₂ (a model of SiOCH), with 2.8 Si–CH₃ and 1.4 OH per nm²"], "method": "Plane-wave PAW DFT, on periodic slabs. Learned potentials quenched any glass and proposed the poses and paths, and r²SCAN+rVV10 refined the lowest, so it gives the structures, bond lengths and charges. The other functionals' energies are single points on those structures, with hybrids only where the slab has a gap. A lower pose or path may exist, and only a few sorts of first reaction were searched. On a layer those were up to three sorts at what is left of the surface, and one attack on the inhibitor.", "known_errors": "Such calculations failed our test of whether they predict a measured selectivity. A kinetic rule, which we fixed beforehand, turned their energies into a call of growth on one surface, on the other, or with no selectivity. It was right for 22 of 50 published cases (44%), where always saying “no selectivity” is right for 25. Of the 25 selective cases it got 6 and had 3 backwards, and it called 9 of the other 25 selective. Where all the functionals agreed it was right for 19 of 38. On 24 further cases it got 11, as does that same guess. This tests the slabs, the energies and that rule together, and says nothing of any one energy's accuracy. The simpler comparisons of rates that are given here weren't tested themselves, and neither they nor the methods' agreement should be read as a forecast of whether or where a film grows. Each surface is one small, ideal patch, which is taken to stay as it is. A rate is that of the most reactive site that was found, however scarce, so a face with few such sites can seem as reactive as one with many. Steps, grain boundaries, dirt, later reactions, the precursor's decomposition in the gas and the growth of nuclei are left out, so a ratio of first steps' rates isn't a film's selectivity. This method's transition states missed our check against measurements: r²SCAN+rVV10 put 18 of 19, mostly of small molecules on silicon and metals, lower against the gas than experiments do, and was off by 0.38 eV on average (76% of their mean size, or 3.7 decades in a rate at 250 °C), and rev-vdW-DF2 by 0.30 eV (59%). A second check judged r²SCAN+rVV10's mean errors by pass marks that we fixed beforehand. Its measurements are mostly of small molecules, and its desorptions mostly of weakly bound ones, near 200 K. The 55 free-energy barriers to desorption from metals were 22% off, mostly too high, which passes, but is no better than guessing one value for all (rev-vdW-DF2 was 30% off, mostly too low, and misses). Without Au and Ag r²SCAN+rVV10's error is 32%, which would miss. The 31 on bare oxides and graphite were 18% off, which passes (rev-vdW-DF2 was 29% off, and misses). The 20 prefactors of desorption were 1.5 decades off, mostly too high, which only just passes, but is no better than guessing one value for all. The 16 free-energy barriers to a first reaction on metals were 26% off, mostly too low, which misses (rev-vdW-DF2 was 26% off, mostly too low, and misses). The 14 free-energy barriers to a layer's decomposition on metals were 51% off, mostly too high, which misses, and is no better than guessing one value for all (rev-vdW-DF2 was 50% off, and misses). The worst was four times too high, in a perfect layer that left its fragments no free site, and 3 more layers gave no value. The 10 chances that a precursor reacts at a collision were 4.2 decades off, too high in 8, which misses, and is no better than guessing one value for all (rev-vdW-DF2 was 4.0 decades off, too high in 8, and misses). About half of those references are our estimates from the dose that saturates a face, whereas the calculation is for its best site. The 12 chances that H₂ or CH₄ reacts at a collision with a metal were 1.6 decades off, too high in 12, which passes (rev-vdW-DF2 was 1.0 decades off, too high in 10, and passes). The 43 full layers' densities were 27% off, which misses. On metals the outcome was right for 42 of 43 molecules that react on heating, and 18 of 27 that leave whole, which misses. Another 5 of its slowest cases hadn't ended. No rate was checked for a precursor of Mo, Ru or Hf, on a native oxide, or for any precursor on a layer. The SiOCH slab may not be in its lowest form. ", "definitions": "Energies are electronic ones, in eV, with no zero-point term. A binding energy, a top and a reaction energy count from the surface and the molecule apart, and are negative where they lie lower. A reaction's top is its highest saddle, or what stands in for one, and its products may lie higher still. Its barrier is that top above the whole molecule's bound state, as it's given. No barrier was searched between that state and the gas or a path's start, so the desorption barrier is taken as the binding's size. A reaction's values are those of the site where its path was followed, and its product may lie lower at another. A table of the fastest reaction's rates takes each method's own fastest at each temperature. But on a layer each reaction's way in from the gas was followed too, and gives the top where it's the harder step. A layer's loss counts from the intact layer, with any co-reactant apart. It's that of one of the better-held molecules, so a weaker one may go sooner, and the last ones later. A method that has no value for it is given r²SCAN+rVV10's in the fates. Those and the uptakes are a freshly dosed layer's, before any co-reactant. A star marks what is bound to the surface, and ·H a molecule or ligand that has taken up a hydrogen.", "rates": {"about": "Rates are by transition-state theory, from each named method's energies on r²SCAN+rVV10's structures, with a value for each temperature. The spread is the range of the methods' logarithms. rev-vdW-DF2 and optB88-vdW are close kin, so their agreement shows little. Gases are ideal, with their translation, rigid rotation, symmetry number and spin. Calculated vibrations are r²SCAN+rVV10's harmonic ones, of the whole molecule and of the surface's light atoms that it engages. A small imaginary one counts as real, and any under 50 cm⁻¹ is raised to that. Estimated vibrations come from a rule of ours, which turns a gas's rigid motions into soft vibrations and is fitted to calculated ones, so their prefactors are only typical ones. On 919 calculated states, most of them outside that fit, it misses the free energy's thermal part by 12% on average (about 13-fold in a rate at 280 °C), and by far more with bulky ligands, so it's shifted to match a like calculated state where there is one. For a bulky precursor that is bonded or reacting on an insulator's layer, that shift instead comes from fits of ours to how tightly its structure is held, made on about 4,000 calculated states. With each face left out in turn, they miss those states' thermal part by 5% on average (about threefold in a rate at 250 °C). They're less sure in the most crowded states, and at a top that is no saddle. On a conductor's layer the same fits are used, and are less sure, since they were made on insulators. They're corrected there by half of their mean miss on the clean face, for that precursor or else for others. Every site is taken to cover 0.2 nm², to match the calculated one, to ignore its neighbours and to trap each molecule that strikes it while it's empty. Desorption follows from that by detailed balance. “At once” marks a constant over kT/h, about 10¹³ s⁻¹, where this theory fails and no spread is given. A reaction's rate is how fast an unreacted site is converted for good, if that were its only reaction. A product can fall back until its by-product leaves, or until a further step uses it up, which is assumed to take a second. Only the time that a site spends unreacted is counted, so a rate can exceed that step's. A layer's group that leaves as a molecule counts as lost only once it's in the gas. An H atom that splits off an arriving molecule on a metal is assumed not to return. The rate includes the wait for a molecule, so it can't exceed the collisions, and methods that all reach that limit may still differ on the barrier. Tunnelling, other conformers and a weakly bound molecule's free gliding are left out, so the spread isn't the whole error. These are single steps on an ideal face, and not rates of growth.", "celsius": [150, 250, 350], "pressures_Pa": {"precursor": 10, "inhibitor": 100, "co-reactant": 100}}, "surfaces": {"Ru(0001)": {"is": "bare Ru(0001)", "work_function_eV": {"r²SCAN+rVV10": 5.15}}, "SiOCH": {"is": "methylated amorphous SiO₂ (a model of SiOCH), with 2.8 Si–CH₃ and 1.4 OH per nm²", "note": "This is one patch of 1.5 nm² of one glass, whose sites differ from each other and from other patches'. It has strained small rings, and hollows about 5 Å deep. Its methyls are all on top, where a real low-k film also has them inside, and often pores.", "slab's_band_edges_from_the_vacuum_eV": {"r²SCAN+rVV10": {"highest_filled": -7.73, "lowest_empty": -1.43}, "HSE06-D3(BJ)": {"highest_filled": -8.57, "lowest_empty": -1.24}}}}, "precursor_on_the_clean_surfaces": {"Ru(0001)": {"doubts": ["Some of these results are doubtful; see the notes after them."], "whole_molecule": {"held_by": "10 bonds between its C and the face's Ru, 3 bonds between its Ru and the face's Ru and 1 bond between its O and the face's Ru", "shortest_distances_Å": {"its C to the face's Ru": 2.0, "its Ru to the face's Ru": 2.66, "its O to the face's Ru": 2.19}, "its_most_stretched_bond": "Ru–C, by 61%", "bader_charge_of_the_bound_molecule_e": -1.39, "binding_energy_eV": {"r²SCAN+rVV10": -4.17, "rev-vdW-DF2": -3.54, "optB88-vdW": -3.2, "spread": "0.97 eV (23%)"}, "vibrations": "calculated", "desorption": {"log10_prefactor_per_second_at_250_C": 18.9, "log10_rate_constant_per_second": {"r²SCAN+rVV10": [-32.3, -22.5, -15.8], "rev-vdW-DF2": [-24.7, -16.3, -10.7], "optB88-vdW": [-20.7, -13.1, -8.0], "spread": [11.6, 9.4, 7.8]}}}, "fastest_reaction_by_r²SCAN+rVV10_at_250_C": {"equation": "Ru(tmm)(CO)₃ → C₇H₅O₃Ru* + H*, by C–H scission", "doubts": ["Its top is the highest structure on the lowest way through all that DFT's search calculated, and may be no true saddle.", "Some of these results are doubtful; see the notes after them."], "sort": "scission of one of its C–H bonds", "lengths_at_its_top_Å": {"C–H, parting": 1.57}, "bader_charge_of_the_gas's_atoms_at_its_end_e": -1.74, "reaction_energy_eV": {"r²SCAN+rVV10": -4.55, "rev-vdW-DF2": -3.88, "optB88-vdW": -3.49, "spread": "1.06 eV (23%)"}, "vibrations": "calculated", "log10_prefactor_per_second_at_250_C": 13.1, "notes_on_the_results": {"doubts": ["An approximate top stands in for its transition state, so its rate is rough."]}}, "other_reactions": [{"equation": "Ru(tmm)(CO)₃ → Ru(tmm)(CO)₂* + CO*", "doubts": ["Some of these results are doubtful; see the notes after them."], "r²SCAN+rVV10": {"reaction_energy_eV": -4.26}, "notes_on_the_results": {"doubts": ["At 250 °C its product mostly falls back.", "Its top has no imaginary vibration among the atoms that were moved, so it's very flat, or needs more of the face to move.", "Its reaction energy is that of a lower form of the product, to which no way was calculated."]}}], "notes_on_the_results": {"doubts": ["The bound molecule has a bond far longer than in the gas (Ru–C, by 61%), so it's only loosely called whole. Its binding, and the barriers that count from it, are those of a molecule that has already opened or partly come apart."]}}, "SiOCH": {"cell": "1.45 nm², 109 atoms before the gas, 1×1 k-points and 540 eV", "whole_molecule": {"held_by": "1 hydrogen bond between its O and the face's H", "shortest_distances_Å": {"its O to the face's H": 2.1}, "bader_charge_of_the_bound_molecule_e": 0.0, "binding_energy_eV": {"r²SCAN+rVV10": -0.62, "rev-vdW-DF2": -0.55, "optB88-vdW": -0.78, "HSE06-D3(BJ)": -0.7, "ωB97M-V": -0.64, "spread": "0.23 eV (37%)"}, "vibrations": "calculated", "desorption": {"log10_prefactor_per_second_at_250_C": 17.4, "log10_rate_constant_per_second": {"r²SCAN+rVV10": [11.4, 12.6, "at once"], "rev-vdW-DF2": [12.3, "at once", "at once"], "optB88-vdW": [9.5, 11.0, 12.0], "HSE06-D3(BJ)": [10.5, 11.8, 12.7], "ωB97M-V": [11.2, 12.4, "at once"], "spread": [2.8, null, null]}}}, "fastest_reaction_by_r²SCAN+rVV10_at_250_C": {"equation": "O–H* + Ru(tmm)(CO)₃ → O–Ru(CO)₃(tmm·H)*", "doubts": ["Some of these results are doubtful; see the notes after them."], "sort": "addition of the face's O–H to its tmm ligand and its Ru", "lengths_at_its_top_Å": {"O–H, parting": 0.99, "H–C, forming": 1.87, "Ru–O, forming": 2.7}, "bader_charge_of_the_gas's_atoms_at_its_end_e": 0.73, "reaction_energy_eV": {"r²SCAN+rVV10": -0.94, "rev-vdW-DF2": -0.77, "optB88-vdW": -1.09, "HSE06-D3(BJ)": -0.95, "ωB97M-V": -1.05, "spread": "0.32 eV (34%)"}, "vibrations": "calculated", "log10_prefactor_per_second_at_250_C": 13.0, "notes_on_the_results": {"doubts": ["By r²SCAN+rVV10 at 250 °C its product mostly falls back, so its rate rests on the assumed further step, and would be higher if that is quicker.", "Its saddle is very loose, or another motion's.", "Its reaction energy is that of a lower form of the product, to which no way was calculated."]}}, "other_reactions": [{"equation": "Ru(tmm)(CO)₃ → Ru(tmm)(CO)₂* + CO", "r²SCAN+rVV10": {"reaction_energy_with_the_by_product_in_the_gas_eV": 1.17}}]}}, "inhibitor_on_the_clean_surfaces": {"Ru(0001)": {"whole_molecule": {"held_by": "2 bonds between its S and the face's Ru", "shortest_distances_Å": {"its S to the face's Ru": 2.31}, "bader_charge_of_the_bound_molecule_e": 0.04, "binding_energy_eV": {"r²SCAN+rVV10": -2.42, "rev-vdW-DF2": -2.12, "optB88-vdW": -2.05, "spread": "0.37 eV (15%)"}, "vibrations": "calculated", "desorption": {"log10_prefactor_per_second_at_250_C": 17.2, "log10_rate_constant_per_second": {"r²SCAN+rVV10": [-10.7, -5.4, -1.8], "rev-vdW-DF2": [-7.1, -2.4, 0.7], "optB88-vdW": [-6.3, -1.8, 1.2], "spread": [4.4, 3.6, 3.0]}}}, "fastest_reaction_by_r²SCAN+rVV10_at_250_C": {"equation": "Et₂S → C₄H₉S* + H*, by C–H scission", "doubts": ["Some of these results are doubtful; see the notes after them."], "sort": "scission of one of its C–H bonds", "lengths_at_its_top_Å": {"C–H, parting": 1.45}, "bader_charge_of_the_gas's_atoms_at_its_end_e": -0.49, "reaction_energy_eV": {"r²SCAN+rVV10": -2.79, "rev-vdW-DF2": -2.41, "optB88-vdW": -2.25, "spread": "0.54 eV (19%)"}, "vibrations": "calculated", "log10_prefactor_per_second_at_250_C": 12.9, "notes_on_the_results": {"doubts": ["By r²SCAN+rVV10 at 250 °C its H could return within a second, so its rate holds only if that H is carried off.", "Its reaction energy is that of a lower form of the product, to which no way was calculated."]}}, "other_reactions": [{"equation": "Et₂S → C₂H₅S* + C₂H₅*", "doubts": ["Some of these results are doubtful; see the notes after them."], "r²SCAN+rVV10": {"reaction_energy_eV": -3.11}, "notes_on_the_results": {"doubts": ["Another proposed path, which might be lower, came to nothing in DFT."]}}]}, "SiOCH": {"cell": "1.45 nm², 109 atoms before the gas, 1×1 k-points and 540 eV", "whole_molecule": {"held_by": "1 hydrogen bond between its S and the face's H", "shortest_distances_Å": {"its S to the face's H": 2.2}, "bader_charge_of_the_bound_molecule_e": 0.06, "binding_energy_eV": {"r²SCAN+rVV10": -0.73, "rev-vdW-DF2": -0.71, "optB88-vdW": -0.94, "HSE06-D3(BJ)": -0.81, "ωB97M-V": -0.75, "spread": "0.23 eV (32%)"}, "vibrations": "calculated", "desorption": {"log10_prefactor_per_second_at_250_C": 16.5, "log10_rate_constant_per_second": {"r²SCAN+rVV10": [9.1, 10.5, 11.5], "rev-vdW-DF2": [9.4, 10.7, 11.6], "optB88-vdW": [6.6, 8.5, 9.8], "HSE06-D3(BJ)": [8.2, 9.8, 10.9], "ωB97M-V": [8.9, 10.4, 11.3], "spread": [2.8, 2.2, 1.8]}}}, "reactions": "None was found, of the sorts that are searched."}}, "inhibitor_layers": {"Ru(0001)": {"form": "a layer of C₂H₅S and C₂H₅ from Et₂S, held by S–Ru bonds (Et₂S → C₂H₅S* + C₂H₅*)", "molecules_in_the_cell": 4, "molecules_per_nm2": 2.5, "height_Å": 5.0, "bonds_to_the_face_of_its_largest_fragment": {"S–Ru": {"for_each_molecule": 3.0, "mean_Å": 2.31}}, "share_of_the_face_hidden_from_above": 0.87, "widest_opening_from_above_Å": 1.4, "widest_opening_with_one_missing_Å": 4.5, "energy_of_adding_the_first_eV": {"r²SCAN+rVV10": -3.36, "rev-vdW-DF2": -2.95, "optB88-vdW": -2.78, "spread": "0.58 eV (17%)"}, "loss_by_heat": {"equation": "C₂H₅S* → C₂H₅* + S*", "doubts": ["Some of these results are doubtful; see the notes after them."], "reaction_energy_eV": {"r²SCAN+rVV10": -0.4, "rev-vdW-DF2": -0.35, "optB88-vdW": -0.33, "spread": "0.07 eV (18%)"}, "vibrations": "calculated and estimated", "log10_rate_of_crossing_its_top_per_molecule_per_second": {"r²SCAN+rVV10": [6.2, 7.5, 8.5], "rev-vdW-DF2": [7.3, 8.4, 9.2], "optB88-vdW": [7.6, 8.7, 9.4], "spread": [1.4, 1.2, 0.9]}, "notes_on_the_results": {"doubts": ["By r²SCAN+rVV10 at 250 °C its product mostly falls back, so its rate of crossing is an upper limit on its decomposing by this path.", "In C₂H₅S* → C₂H₅* + S* nothing was followed to the gas. Its products lie where the path ended, which may be far above their lowest places. So the molecule may decompose nearly as fast as it crosses that top.", "The layer is crowded, in that its weakest molecule gains 0.5 eV less than a lone one in r²SCAN+rVV10. Any one molecule's loss can relieve that, so a fast loss may only thin the layer."]}}, "loss_by_H₂": {"equation": "C₂H₅S* + H₂ → C₂H₆S + H*", "doubts": ["Some of these results are doubtful; see the notes after them."], "note": "In r²SCAN+rVV10 its top is crossed far faster than this, and the rate is set by the escape of what leaves.", "reaction_energy_with_the_by_product_adsorbed_eV": {"r²SCAN+rVV10": 0.75, "rev-vdW-DF2": 0.78, "optB88-vdW": 0.79, "spread": "0.04 eV (5%)"}, "reaction_energy_with_the_by_product_in_the_gas_eV": {"r²SCAN+rVV10": 1.74, "rev-vdW-DF2": 1.59, "optB88-vdW": 1.63, "spread": "0.15 eV (9%)"}, "vibrations": "calculated", "log10_rate_per_molecule_per_second": {"r²SCAN+rVV10": [-11.6, -7.8, -5.2], "rev-vdW-DF2": [-9.9, -6.4, -4.0], "optB88-vdW": [-10.3, -6.7, -4.3], "spread": [1.7, 1.4, 1.2]}, "notes_on_the_results": {"doubts": ["This is of H₂'s binding. The bound molecule has a bond far longer than in the gas (H–H, by 28%), so it's only loosely called whole.", "The layer is crowded, in that its weakest molecule gains 0.5 eV less than a lone one in r²SCAN+rVV10. Any one molecule's loss can relieve that, so a fast loss may only thin the layer."]}}}, "SiOCH": {"no_layer": "No layer was built, since by r²SCAN+rVV10 the whole molecule leaves within a second even at 100 °C, and no reaction that was found would leave a lasting product within an hour at 1 kPa and up to 400 °C."}}, "precursor_on_a_full_layer": {"Ru(0001)": {"note": "These take the layer as given, though r²SCAN+rVV10 doesn't show it to stay at 150 or 250 or 350 °C.", "cell": "1.57 nm², with 160 atoms in the slab and its layer, 2×2 k-points and a cutoff of 540 eV", "whole_molecule": {"held_by": "no bond or hydrogen bond, going by distances", "shortest_distances_Å": {"its H to an inhibitor's H": 2.28}, "height_of_its_Ru_above_the_undisturbed_layer's_highest_heavy_atom_Å": 2.2, "bader_charge_of_the_bound_molecule_e": -0.02, "binding_energy_eV": {"r²SCAN+rVV10": -0.68, "rev-vdW-DF2": -0.59, "optB88-vdW": -0.83, "spread": "0.24 eV (35%)"}, "vibrations": "estimated", "desorption": {"log10_prefactor_per_second_at_250_C": 17.6, "log10_rate_constant_per_second": {"r²SCAN+rVV10": [10.8, 12.1, 13.0], "rev-vdW-DF2": [11.9, 13.0, "at once"], "optB88-vdW": [9.0, 10.6, 11.7], "spread": [2.9, 2.4, null]}}}, "other_reactions": [{"equation": "[C₂H₅S]* + Ru(tmm)(CO)₃ → [C₂H₅S]Ru(tmm)(CO)₂* + CO, where the inhibitor's group is in square brackets", "doubts": ["Some of these results are doubtful; see the notes after them."], "r²SCAN+rVV10": {"reaction_energy_with_the_by_product_in_the_gas_eV": 1.17}, "notes_on_the_results": {"doubts": ["Its saddle wasn't followed down to the reactants and the products."]}}]}}, "comparison": {"about": "These are calculated steps on ideal slabs, and no forecast of whether or where a film grows, even where the methods agree. A rule that we built on such steps called 22 of 50 published cases of selective deposition rightly (44%), where always saying “no selectivity” gets 25. What follows comes from the same states as the rates above. The precursor's uptake is how often an empty site gains it for at least a second. Where the bound molecule stays that long, every collision is assumed to count, less any that a calculated saddle before that state turns back. Otherwise it's the collisions times the chance of its likeliest reaction that leaves its central atom there. It has a range where a product can fall back or carry that atom off, or where the whole molecule, if it ignored its neighbours, would fill most sites but leaves within a second, as the further step that uses that state up takes a second or no time. Where r²SCAN+rVV10 has a by-product leave within that second, its calculated exit is the further step, and gives no range. By our own criterion the inhibitor stays where a lone molecule takes the layer's form within 100 s at 100 Pa, and then can't return to the gas within a second. A form that loses an H to a metal, or an acidic one to a bare metallic nitride's N or a metal's adsorbed O (whose hop to the metal is assumed), stays instead unless it's over 0.2 eV uphill in free energy, with that H adsorbed or gone as H₂ at 0.1 Pa, and always where we lack the H's energy. The layer is then taken to be complete, unless heat removes one of its molecules, or takes one over the top of a scission on a metal (other than a β hydrogen's), within a second, which may only thin it, and the precursor then has no rate. Nor has it where a form that wouldn't last crosses such a top, or loses one of two fragments other than H, sooner than it returns to the gas. Otherwise, where no form stays the surface is taken to be clean, though a few molecules may still break there, and where only another form does, whose layer wasn't calculated, the precursor has no rate. A layer is full by our own cut-off on what a further molecule gains, and a missing molecule's site is as it was before the inhibitor came. Further bonds, cross-links and reactions of a molecule's leftover ligands are left out, and only a few sorts of loss were searched. A form that has given off a by-product is assumed not to return, though on a hydroxylated oxide it might, by taking a neighbouring OH's proton.", "the_inhibitor's_fate": {"Ru(0001)": {"r²SCAN+rVV10": ["thins or decomposes", "thins or decomposes", "thins or decomposes"], "rev-vdW-DF2": ["thins or decomposes", "thins or decomposes", "thins or decomposes"], "optB88-vdW": ["thins or decomposes", "thins or decomposes", "thins or decomposes"]}, "SiOCH": {"r²SCAN+rVV10": ["doesn't stay", "doesn't stay", "doesn't stay"], "rev-vdW-DF2": ["doesn't stay", "doesn't stay", "doesn't stay"], "optB88-vdW": ["doesn't stay", "doesn't stay", "doesn't stay"], "HSE06-D3(BJ)": ["doesn't stay", "doesn't stay", "doesn't stay"], "ωB97M-V": ["doesn't stay", "doesn't stay", "doesn't stay"]}}, "log10_of_the_precursor's_uptake_on_Ru(0001)_over_that_on_SiOCH": {"without the inhibitor": {"r²SCAN+rVV10": [11.0, 10.3, "8.9 to 11.4"], "rev-vdW-DF2": [11.2, "9.9 to 11.8", "9.0 to 12.7"], "optB88-vdW": [8.2, "7.5 to 8.8", "7.0 to 10.2"], "spread": [3.0, 3.0, 2.5]}}, "at_250_C": {"the inhibitor": "By r²SCAN+rVV10, on Ru(0001) the inhibitor thins or decomposes, and on SiOCH it doesn't stay. On Ru(0001) heat breaks up a better-held molecule of the layer in very roughly 10^-8 s (C₂H₅S* → C₂H₅* + S*, -0.4 eV), though its fragments may rejoin. What that leaves can differ from the calculated gap. On Ru(0001) the layer's form comes from scission of its C–S bond, but a lone molecule mostly reacts by scission of one of its C–H bonds, from which no way to that form was calculated.", "without the inhibitor": "By r²SCAN+rVV10, on Ru(0001) the precursor binds by 4.2 eV and stays, and is assumed to be taken up at every collision, which is an upper limit, as any barrier on its way in is left out. On Ru(0001) its bound state already has a bond far longer than in the gas, and so is partly reacted. On SiOCH the precursor is taken up by reacting (O–H* + Ru(tmm)(CO)₃ → O–Ru(CO)₃(tmm·H)*), at about 10^-6 s⁻¹. On SiOCH that reaction may have an easier way than the one that is given, so the rate may be too low. Its calculated uptake is at least tenfold faster on Ru(0001) by all 3 methods."}}, "run_times": {"about": "Measured hours of all the calculations that this pair draws on, most of which other records share. A card is a GPU.", "programs": ["dft", "dft", "PET-MAD-S 1.6.0", "simple-dftd3 1.7"], "r²SCAN+rVV10": {"core_hours": 2206.08}, "rev-vdW-DF2": {"core_hours": 192.77}, "optB88-vdW": {"core_hours": 247.54}, "HSE06-D3(BJ)": {"core_hours": 1.96, "card_hours": 0.05}, "ωB97M-V": {"core_hours": 4.61, "card_hours": 0.11}, "searches, and other runs": {"core_hours": 549.55, "card_hours": 0.15}}}